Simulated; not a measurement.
{"formula": "Yb8Si11", "space_group": "Imm2", "property": "surface energy and work function", "of": {"face": "(0 1 3)", "terminations": ["Yb, with Yb at 0.19 Å and Si at 0.30 Å beneath it as cut", "Si, with Yb at 0.10 Å and Si at 0.36 Å beneath it as cut"]}, "method": {"name": "r²SCAN on a slab", "program": "dft", "known_error": "In our r²SCAN tests, work functions were 0.2 eV too low on average and up to 0.7 (37 faces of 16 crystals), and five elements' mean surface energies within 21% of measurement; compounds' are untested."}, "notes": ["The surface stress is rough: in our test on one face of a metal, it went from 0.8 to 1.9 N/m with the mesh and the thickness.", "The slab's two sides differ, so its energy and stress are their means, and any pair of numbers is in the order of the terminations.", "The slab is bare and stoichiometric. A learned potential (PET-OMat) chose its cut and starting positions, from which r²SCAN relaxed it, with its middle held. A reconstruction may have been missed, and no other thickness was tried.", "The values leave out spin–orbit coupling.", "The remaining notes are on the crystal's structure and ground state.", "r²SCAN binds trivalent Yb too weakly, by about 0.6 eV for each Yb atom beyond its usual error, and divalent YbCl₂ by 0.4, in our tests against measurement. It also puts Yb's filled 4f levels too high, which narrows the gap of a compound of divalent Yb or closes it."], "caution": "The crystal's structure or ground state is in some doubt; see the notes after the results.", "values": {"mean_surface_energy_J_per_m2": 1.24, "work_function_eV": [3.54, 3.86], "mean_tensile_surface_stress_averaged_over_directions_N_per_m": 0.4, "outer_atoms_move_out_from_slab_middle_A": [{"Yb": 0.04}, {"Si": -0.19}]}, "structure": {"cell": {"a": 4.221, "b": 7.697, "c": 23.888}, "sites": [["Yb", "2a", 0, 0, 0], ["Yb", "2a", 0, 0, 0.2723], ["Yb", "2b", 0, 0.5, 0.0038], ["Yb", "2b", 0, 0.5, 0.2759], ["Yb", "4d", 0, 0.2501, 0.871], ["Yb", "4d", 0, 0.2566, 0.1447], ["Si", "2a", 0, 0, 0.3987], ["Si", "2a", 0, 0, 0.5917], ["Si", "2a", 0, 0, 0.6897], ["Si", "2b", 0, 0.5, 0.4015], ["Si", "2b", 0, 0.5, 0.6795], ["Si", "4d", 0, 0.2474, 0.4593], ["Si", "4d", 0, 0.255, 0.7451], ["Si", "4d", 0, 0.2923, 0.5583]], "relaxed_in": "r²SCAN", "starting_structure": "a calculated one from the Materials Project", "slab": {"atoms": 38, "thickness_A": 11.1, "surface_cell": {"a": 4.22, "b": 16.75, "gamma": 82.8}}}, "ground_state": {"method": "r²SCAN", "program": "dft", "energy_above_hull_meV_per_atom": 5, "magnetic_order": "none"}, "notes_on_the_results": {"notes": ["The cut breaks 24.2 Yb–Si (2.93 to 3.28 Å), 4.3 Si–Si (2.37 to 2.39 Å) and 4.3 Yb–Yb (3.63 to 3.70 Å) bonds per nm², for the two new faces together.", "Another cut of this face gives 1.27 J/m², as the mean of its two sides.", "The remaining notes are on the crystal's structure and ground state.", "Spin–orbit coupling takes the ground state's density of states at the Fermi level from 0.78 to 2.35 per eV per atom. So large a change may come from a sharp peak, and is then unreliable."]}, "run_times": {"this_property": ["The learned potential PET-OMat, first guess at the structure, which DFT may not use (19 atoms): 11 s on 4 vCPUs (AMD EPYC).", "The learned potential PET-OMat, screening and relaxations of candidate slabs, 3 runs (at most 112 atoms): from 95 s (1 face) to 2.7 min (15 faces) on 16 vCPUs (Intel Xeon), summing to 6.0 min.", "r²SCAN relaxation in a fixed cell, 5 runs (cell with vacuum): from 38 s (19 atoms, 45 k-points, 4 steps) to 4.3 min (38 atoms, 27 k-points, 8 steps) on 16 vCPUs, summing to 12 min.", "r²SCAN single point, 8 runs: from 34 s (19 atoms, 104 k-points, cell with vacuum) to 4.4 min (38 atoms, 52 k-points, cell with vacuum) on 16 vCPUs (Intel Xeon), summing to 22 min.", "Together these used 11 vCPU-hours.", "These runs were for 5 cuts of its faces together."]}}